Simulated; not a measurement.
{"formula": "MnPt3Se8", "space_group": "R-3m", "property": "effective masses", "method": {"name": "r²SCAN+rVV10 without spin–orbit coupling or phonons, as the bare bands' conductivity masses, averaged over each edge's carriers at 300 K", "program": "The DFT code and BoltzTraP2 26.3.1", "known_error": "We have no test on magnets, whose masses depend strongly on the functional."}, "notes": ["A carrier's mass is the harmonic mean over directions.", "The distance to the next band is the least at one k-point, among the states within 0.1 eV of the edge.", "The masses are averaged over magnetic domains.", "The moments are held in their order, which a real crystal may have lost at 300 K. Another order, even of nearly the same energy, can halve or double a heavy mass.", "The remaining notes are on the crystal's structure and ground state.", "r²SCAN+rVV10 can choose the wrong magnetic order, or give one to a crystal that really has none."], "caution": "Some of these results are doubtful; see the notes after them.", "values": {"electron_mass_mₑ": 0.54, "electron_masses_by_direction_mₑ": {"in the ab plane": 0.55, "along c": 0.51}, "electron_density_of_states_mass_mₑ": 0.57, "effective_density_of_conduction_states_at_300_K_per_cm3": 1.1e+19, "distance_to_the_next_conduction_band_of_its_spin_eV": 0.17, "hole_mass_mₑ": 0.91, "hole_masses_by_direction_mₑ": {"in the ab plane": 1.7, "along c": 0.48}, "hole_density_of_states_mass_mₑ": 2.5, "effective_density_of_valence_states_at_300_K_per_cm3": 9.9e+19, "distance_to_the_next_valence_band_of_its_spin_eV": 0.18}, "structure": {"cell": {"a": 7.307, "c": 17.502}, "sites": [["Mn", "3a", 0, 0, 0], ["Pt", "9e", 0.5, 0, 0], ["Se", "6c", 0, 0, 0.2569], ["Se", "18h", 0.1659, 0.8341, 0.0774]], "relaxed_in": "r²SCAN+rVV10", "starting_structure": "a calculated one from the Alexandria database"}, "ground_state": {"method": "r²SCAN+rVV10", "program": "dft", "energy_above_hull_meV_per_atom": 28, "magnetic_order": "antiferromagnetic"}, "notes_on_the_results": {"notes": ["Spin–orbit coupling, which is left out, takes much of r²SCAN+rVV10's gap, so the real masses may be far from these, and even several times lighter.", "The real crystal may be a metal, without these band edges.", "The magnetic cell is twice as large as the crystal's primitive cell. That folds the bands, so the next band can be the same one, brought from another wavevector.", "The remaining notes are on the crystal's structure and ground state.", "Calculated moments can open a gap as narrow as this crystal's in one that is really a metal, as r²SCAN's do in TaSe₂, though a real gap may also be wider."]}, "run_times": {"this_property": ["r²SCAN+rVV10 single point with band energies, 7 runs (24 atoms, 216 k-points, spin-polarised): from 75 s (bands at 1 k-point) to 4.2 min (bands at 320 k-points) on 16 vCPUs (AMD EPYC), summing to 19 min.", "BoltzTraP2, band interpolation and Boltzmann transport (24 atoms, 22 bands, 747 irreducible k-points): 24 s on 4 vCPUs (AMD EPYC).", "Together these used 5.1 vCPU-hours."]}}